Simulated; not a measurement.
{"formula": "SrIrSb2", "space_group": "Immm", "property": "plasma frequency and Fermi velocity", "method": {"name": "r²SCAN+rVV10", "program": "The DFT code and BoltzTraP2 26.3.1", "known_error": "In our tests on 28 metals, its plasma frequencies missed the measured ones by 13% in the median and were mostly too high, most of all in the magnets Fe and FeSn, at 1.7 and 2.6 times the measured."}, "notes": ["BoltzTraP2 interpolated the bands from 249 irreducible k-points. The sums over the Fermi surface are at 300 K, without spin–orbit coupling. The plasma frequency is Drude's, unscreened. All electrons are taken to have one mean free path λ, which isn't calculated. Correlations that make electrons heavier are left out."], "structure": {"cell": {"a": 4.742, "b": 9.405, "c": 17.706}, "sites": [["Sr", "4g", 0, 0.2455, 0], ["Sr", "4i", 0, 0, 0.2037], ["Ir", "8l", 0, 0.2464, 0.3463], ["Sb", "4i", 0, 0, 0.4196], ["Sb", "4j", 0.5, 0, 0.0811], ["Sb", "8l", 0, 0.3382, 0.2018]], "relaxed_in": "r²SCAN+rVV10", "starting_structure": "a calculated one from the Alexandria database"}, "values": {"plasma_frequency_eV": 3.25, "rms_fermi_velocity_1e5_m_per_s": 5.39, "resistivity_times_mean_free_path_1e-16_ohm_m2": 26.7, "lowest_plasma_frequency_eV": 2.36, "highest_plasma_frequency_eV": 4.26, "resistivity_times_mean_free_path_along_best_axis_1e-16_ohm_m2": 16.2, "resistivity_times_mean_free_path_along_worst_axis_1e-16_ohm_m2": 46.8}, "ground_state": {"method": "r²SCAN+rVV10", "program": "dft", "energy_above_hull_meV_per_atom": 53, "magnetic_order": "none"}, "notes_on_the_results": {"notes": ["The plasma frequency is 4.26 eV along a, 2.81 along c and 2.36 along b, with a root mean square of 3.25. On their own k-mesh, these sums have 0.34 states per eV and atom at the Fermi level.", "The resistivity times λ is 16.2 × 10⁻¹⁶ Ω m² along a, 34.1 along c and 46.8 along b, with a harmonic mean of 26.7."]}, "run_times": {"this_property": ["r²SCAN+rVV10 single point with band energies, 5 runs (16 atoms, 135 k-points): from 14 s (bands at 42 k-points) to 90 s (bands at 320 k-points) on 16 vCPUs (Intel Xeon), summing to 4.1 min.", "BoltzTraP2, band interpolation and Boltzmann transport, 3 runs (16 atoms, 6 bands): from 3 s (100 irreducible k-points) to 6 s (249 irreducible k-points) on 4 vCPUs (AMD EPYC), summing to 13 s.", "Together these used 66 vCPU-minutes."]}}